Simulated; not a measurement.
{"fragment": "IrCp", "formula": "IrC5H5", "abbreviations": {"Cp": "cyclopentadienyl, C5H5"}, "face": "Ir(100)", "about": "Part of a network of reactions for the thermal atomic layer deposition of Ir on itself. The slab was cut from the crystal at rev-vdW-DF2's lattice (a = 3.859 Å), and is 7.7 Å thick, with its lowest 60% of atoms held. In rev-vdW-DF2 its surface energy is 22% above that of the lowest face that was tried, (111). In rev-vdW-DF2's tests of this slab with Cl, CO and an adatom, a finer k-mesh than the energies' moved an energy of adsorption by up to 0.009 eV (0.5%), a wider cell (where the site was the same) by 0.02 eV (0.9%), and more held layers by 0.06 eV (3.3%), where the percentages are of those energies' mean size. This face is as it was cut. A real clean Ir(100) takes on a denser, nearly hexagonal top layer, which many adsorbates undo, and which wasn't calculated.", "method": "Plane-wave PAW DFT. rev-vdW-DF2 made the structures and vibrations, from starts that learned potentials proposed, and r²SCAN+rVV10, optB88-vdW and RPBE are single points on those structures. optB88-vdW is close kin to rev-vdW-DF2, so their agreement shows little, and RPBE has no dispersion, so it binds large fragments too weakly. A star marks what is adsorbed. Each fragment is alone in its cell on a clean face, where a film that grows is crowded and rough. Energies are electronic, with no zero-point energy unless they say so. The slab is Ir80, with its lowest 48 atoms held, in a cell of 1.19 nm² by 25 Å, with a dipole correction. Its k-mesh is 2×2 shifted for structures and 3×3 shifted for energies, which are extrapolated from a Gaussian smearing of 0.2 eV. Each energy had a search for lower electronic states. rev-vdW-DF2's also tested for a magnet, and the other methods have spin only where it found one. Free molecules and solids were relaxed in rev-vdW-DF2 too, in cells and meshes of their own, and each method has one cutoff for them and the slab. Atoms count as bonded within 1.22 times the sum of their covalent radii plus 0.1 Å, and hollows of different stacking aren't told apart. Wavenumbers are with the slab held still, so by the reduced mass the stretch of a bond to one of its atoms is too low, by up to about half where that atom is much the lighter.", "search": "The learned potential PET-MAD relaxed 112 starts, which were made by docking it at random sites. It then tried 96 changes to the lowest. Another learned potential relaxed 144 more starts. DFT relaxed 2 of the proposed structures.", "known_errors": ["Against 9 binding energies of H, O and small molecules on Ru, Rh and Ir, derived from measurements, the mean absolute error was 0.33 eV (29% of the mean size) in rev-vdW-DF2, 0.49 (43%) in r²SCAN+rVV10, 0.33 (29%) in optB88-vdW and 0.29 (25%) in RPBE. In rev-vdW-DF2, all of them were too strong. RPBE's error is mostly that of NH₃ and two alkanes, which it binds too weakly or not at all. In rev-vdW-DF2, 7 differences between them of over 0.2 eV (0.61 on average) were 25% off, and 100% had the right sign. So rev-vdW-DF2 missed our pass mark (0.2 eV and 25%, with differences under 50% off and 85% right in sign). Trends between faces are barely tested. No measured case had a halogen, a precursor or a large ligand, or was on Mo or a compound.", "In all 26 whole reactions that were checked against tabulated enthalpies (of metal halides, carbonyls and RuO₄), all four methods put the way from the gaseous precursor to the film too far uphill, by a mean 1.6 to 1.9 eV a molecule (47% to 57% of the mean size). Their spread doesn't show this error, and how it's shared among the steps is unknown.", "A random 75 early fragments were searched again, about three times as hard and from another seed. In rev-vdW-DF2 that found a state over 0.1 eV lower (3% of a mean formation energy) in 6 of them, by at most 0.8 eV. The larger ones among them had had about 50 to 65 starts on PET-MAD, where later ones have 112."], "first_starts_that_became_something_else_on_PET-MAD": {"Ir(cyclo[CCHCHCHCH])* + H*": 2}, "formation_energy_eV": {"reaction": "Ir(solid) + 5 CH4(g) → Ir(Cp)* + 7.5 H2(g)", "rev-vdW-DF2": 3.89, "r²SCAN+rVV10": 4.31, "optB88-vdW": 3.88, "RPBE": 5.06, "range": "1.18 eV, 28% of their mean size (0.43 eV without RPBE)", "signs": "agree"}, "in_rev-vdW-DF2": {"bonded": "Ir to 4 Ir", "bonds_to_the_slab_Å": {"Ir1–Ir(s)": [2.6, 2.61, 2.61, 2.62]}, "own_bonds_Å": {"Ir1–C2": 2.2, "Ir1–C4": 2.24, "C2–C4": 1.44, "Ir1–C6": 2.26, "C4–C6": 1.43, "Ir1–C8": 2.24, "C6–C8": 1.43, "Ir1–C10": 2.2, "C2–C10": 1.44, "C8–C10": 1.44}, "bader_charge_e": 0.28, "bader_charges_e": {"Ir1": 0.23, "C2": -0.08, "C4": -0.08, "C6": -0.07, "C8": -0.08, "C10": -0.08}, "work_function_eV": {"clean": 5.81, "with_it": 4.67}, "d_band_centre_of_the_bonded_atoms_when_clean_eV": -2.02, "largest_move_of_a_slab_atom_Å": 0.05, "wavenumbers_cm-1": "42 57 62 97 98 130 310 325 331 555 557 803 805 810 826 826 883 893 986 987 1039 1044 1093 1242 1323 1332 1395 1396 3144 3145 3156 3156 3164", "poses_and_their_eV_above_it_on_the_structures_mesh": [["Ir to 4 Ir", 0.0], ["Ir to 4 Ir; C to 1 Ir (×4)", 0.22]], "structure_Å": "Ir1 0.00 0.00 1.80; C2 -0.15 1.18 3.66; H3 -0.31 2.25 3.64; C4 1.13 0.51 3.66; H5 2.10 1.00 3.63; C6 0.89 -0.90 3.67; H7 1.66 -1.67 3.63; C8 -0.52 -1.12 3.66; H9 -1.02 -2.09 3.64; C10 -1.17 0.16 3.66; H11 -2.25 0.33 3.65; Ir(s) -1.36 -1.38 0.05; Ir(s) -1.36 1.36 0.05; Ir(s) 1.38 -1.38 0.05; Ir(s) 1.38 1.36 0.05"}, "run_times": ["a search for a fragment's poses with the learned potential PET-MAD (91 atoms): 735 s on 16 vCPUs (Intel Xeon).", "relaxations with a learned potential, and not DFT (91 atoms): 7 s on one shared H100.", "rev-vdW-DF2 relaxation of a slab, 3 runs (80 to 91 atoms): 58 to 519 s each on 16 vCPUs (AMD EPYC, Intel Xeon).", "rev-vdW-DF2 single point on a slab, with a search for lower electronic states, 3 runs (80 to 91 atoms): 29 to 641 s each on 16 vCPUs (AMD EPYC).", "r²SCAN+rVV10 single point on a slab, with a search for lower electronic states, 2 runs (80 to 91 atoms): 193 to 243 s each on 16 vCPUs (AMD EPYC).", "optB88-vdW single point on a slab, with a search for lower electronic states, 2 runs (80 to 91 atoms): 49 to 75 s each on 16 vCPUs (AMD EPYC).", "RPBE single point on a slab, with a search for lower electronic states, 2 runs (80 to 91 atoms): 56 to 116 s each on 16 vCPUs (AMD EPYC, Intel Xeon).", "rev-vdW-DF2 force constants of an adsorbate by finite differences in the DFT code, 2 runs (91 atoms): 869 to 872 s each on 16 vCPUs (AMD EPYC, Intel Xeon)."]}